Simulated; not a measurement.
{"formula": "BaAgScSe2S", "space_group": "Cmcm", "property": "Seebeck coefficient against doping and temperature", "of": {"carriers": "electrons"}, "method": {"name": "Boltzmann equation at a constant relaxation time, on HSE06's bands with spin–orbit coupling, as our own script fitted them to its levels and r²SCAN's", "program": "The DFT code and BoltzTraP2 26.3.1", "known_error": "In our only tests with gaps over 1 eV in r²SCAN, on three oxides and TiCoSb, whose gaps reach 2.2 eV, it fell short of all 14 measured coefficients, typically by a third. Our checks add no k-points between the lines that a note describes, so a value can occasionally be off by several times what they show, above all where many bands cross near an edge, as in a supercell."}, "notes": ["Each mass is that of one parabolic band with as many electrons and the same conductivity or Seebeck coefficient.", "The values without an axis are for grains of all orientations side by side.", "While one sign of carrier conducts, the coefficient depends on how the relaxation time changes with energy, and not on its length. The second set of values has scattering in proportion to the density of states, which in doped crystals missed measurements by more, nearly always falling short, and sometimes had the wrong sign.", "The highest power factor is sought among the dopings of 10¹⁷ to 10²¹ per cm³ that give the coefficient the carriers' own sign, and leave the Fermi level within 0.5 eV of the gap.", "Doping only moves the Fermi level in the static crystal's bands, which is crude at 10²¹ per cm³. Phonon drag and polarons are left out, and whether the crystal can be so doped or so heated isn't calculated.", "The remaining notes are on the crystal's structure and ground state.", "r²SCAN puts Cu's and Ag's filled d levels too high, so such a compound's gap is typically 0.6 to 1.1 eV too narrow, and can close."], "structure": {"cell": {"a": 4.128, "b": 13.906, "c": 10.249}, "sites": [["Ag", "4c", 0, 0.47, 0.25], ["Ba", "4c", 0, 0.7429, 0.25], ["Sc", "4a", 0, 0, 0], ["Se", "8f", 0, 0.3674, 0.0411], ["S", "4c", 0, 0.0711, 0.25]], "relaxed_in": "r²SCAN", "starting_structure": "a calculated one from the Open Quantum Materials Database"}, "values": {"net_doping_per_cm3": [1e+18, 1e+19, 1e+20, 1e+21], "seebeck_coefficient_microvolt_per_K": {"300 K": [-458, -264, -104, -34], "600 K": [-558, -361, -180, -63], "900 K": [-620, -422, -234, -88]}, "seebeck_coefficient_with_scattering_by_density_of_states_microvolt_per_K": {"300 K": [-406, -214, -64, -2], "600 K": [-495, -299, -120, -17], "900 K": [-549, -352, -164, -32]}, "seebeck_coefficient_by_axis_microvolt_per_K": {"a": {"300 K": [-462, -268, -109, -41], "600 K": [-566, -370, -189, -74], "900 K": [-633, -435, -246, -100]}, "b": {"300 K": [-455, -262, -101, -9], "600 K": [-549, -352, -168, -23], "900 K": [-598, -400, -208, -38]}, "c": {"300 K": [-447, -253, -92, -20], "600 K": [-537, -340, -157, -38], "900 K": [-592, -394, -205, -66]}}, "conductivity_over_relaxation_time_1e18_per_ohm_m_s": {"300 K": [0.041, 0.41, 3.9, 30], "600 K": [0.038, 0.38, 3.7, 29], "900 K": [0.035, 0.35, 3.4, 27]}, "conductivity_over_relaxation_time_by_axis_1e18_per_ohm_m_s": {"a": {"300 K": [0.074, 0.74, 7.2, 66], "600 K": [0.072, 0.72, 7.1, 65], "900 K": [0.07, 0.7, 6.9, 62]}, "b": {"300 K": [0.028, 0.27, 2.5, 14], "600 K": [0.025, 0.25, 2.3, 12], "900 K": [0.021, 0.21, 2.0, 11]}, "c": {"300 K": [0.022, 0.22, 1.9, 9.1], "600 K": [0.019, 0.18, 1.6, 8.5], "900 K": [0.015, 0.15, 1.4, 7.9]}}, "undoped_seebeck_coefficient_microvolt_per_K": {"900 K": -43}, "undoped_seebeck_coefficient_with_scattering_by_density_of_states_microvolt_per_K": {"900 K": -9}, "undoped_seebeck_coefficient_by_axis_microvolt_per_K": {"a": {"900 K": -223}, "b": {"900 K": 63}, "c": {"900 K": 357}}, "undoped_conductivity_over_relaxation_time_1e18_per_ohm_m_s": {"900 K": 6.4e-05}, "undoped_conductivity_over_relaxation_time_by_axis_1e18_per_ohm_m_s": {"a": {"900 K": 0.00011}, "b": {"900 K": 4.1e-05}, "c": {"900 K": 3.9e-05}}, "undoped_carriers_of_each_sign_per_cm3": {"900 K": 930000000000000.0}, "fermi_level_above_the_conduction_band_bottom_eV": {"300 K": [-0.07, -0.01, 0.09, 0.36], "600 K": [-0.2, -0.08, 0.07, 0.34], "900 K": [-0.36, -0.18, 0.02, 0.33]}, "conductivity_mass_in_electron_masses": {"300 K": [0.68, 0.69, 0.73, 0.95], "600 K": [0.73, 0.74, 0.76, 0.99], "900 K": [0.8, 0.8, 0.82, 1.0]}, "seebeck_mass_in_electron_masses": {"300 K": [0.76, 0.76, 0.81, 1.1], "600 K": [0.82, 0.83, 0.86, 1.1], "900 K": [0.89, 0.89, 0.92, 1.0]}, "highest_power_factor_over_relaxation_time_1e10_W_per_m_K2_s": {"300 K": 4.2, "600 K": 13, "900 K": 24}, "doping_at_that_power_factor_per_cm3": {"300 K": 8e+19, "600 K": 3e+20, "900 K": 4e+20}, "seebeck_coefficient_at_that_power_factor_microvolt_per_K": {"300 K": -117, "600 K": -114, "900 K": -134}, "gap_of_these_bands_eV": 1.8}, "ground_state": {"method": "r²SCAN", "program": "dft", "energy_above_hull_meV_per_atom": 35, "magnetic_order": "none"}, "notes_on_the_results": {"notes": ["The bands are r²SCAN's, corrected by a fit to HSE06's own levels at 36 k-points. Near the edges the fit misses a point that is left out of it by about 2 meV, on average.", "The bands have a gap of 1.80 eV, against a gap of 1.26 eV in r²SCAN with spin–orbit coupling.", "Within 0.3 eV of their bottom, the conduction bands have minima at the zone-boundary point k = (0, 1, 0) (one valley). Here k is in the reciprocal axes of the conventional cell. Valleys with a barrier of under 15 meV between them count as one. Where two bands cross, the interpolation can make the crossing look like a valley.", "The sums count the calculated bands' states within 1.2 eV of the band edges, with BoltzTraP2's limit on the Fermi function's argument (fd._FD_XMAX) set to 60. For the second set, our script finds the mean squared velocity at each energy in bins of 0.005 meV, on up to eight randomly shifted k-meshes.", "BoltzTraP2 interpolated the bands from 373 k-points that symmetry leaves distinct, and misses further points near the edges by about 1 meV. The crystal's lattice planes lie up to 10.2 Å apart, so each k-point near a band edge was put on a line of 12 across the zone, at right angles to those planes. As a check, the sums were repeated with lines of half as many, and with a Fourier series that is smoother from one line to the next, each time with other random shifts. That changes the given tables of Seebeck coefficients and conductivities by 4% or less, with a coefficient's size taken as at least 86 μV/K and at most 500.", "The undoped values hang on the gap, and the coefficient above all on the assumption that electrons and holes have the same relaxation time. At 900 K they hold only for a perfect crystal, since a real one's defects can outnumber so few carriers. At 300 and 600 K so few carriers cross the gap that they aren't given."]}, "run_times": {"this_property": ["r²SCAN+SOC single point with band energies, 4 runs (12 atoms, 48 k-points): from 15 s (bands at 6 k-points) to 63 s (bands at 81 k-points) on 16 vCPUs (Intel Xeon), summing to 2.8 min.", "Gaussian-process model of a hybrid's correction to the bands, 3 runs: 1 to 2 s each on 4 vCPUs (AMD EPYC), summing to 4 s.", "HSE06+SOC single point with band energies, 2 runs (12 atoms, 12 k-points, light settings): 3.4 min (bands at 18 k-points) and 4.5 min (bands at 12 k-points) on 16 vCPUs (Intel Xeon).", "r²SCAN+SOC single point with band energies, 3 runs (12 atoms, 48 k-points): from 42 s to 58 s (both of those: bands at 72 k-points) on 16 vCPUs (Intel Xeon), summing to 2.6 min.", "BoltzTraP2, band interpolation and Boltzmann transport, 3 runs (12 atoms, 11 bands): from 14 s (275 irreducible k-points) to 23 s (373 irreducible k-points) on 4 vCPUs (Intel Xeon), summing to 51 s.", "BoltzTraP2, band interpolation and search for valleys (12 atoms, 11 bands, 162 irreducible k-points): 2 s on 4 vCPUs (Intel Xeon).", "Together these used 3.6 vCPU-hours."]}}